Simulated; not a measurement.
{"formula": "Ba4SnAs4", "space_group": "P4_2/nmc", "property": "electric field gradients and quadrupole couplings", "method": {"name": "r²SCAN+rVV10", "program": "dft", "known_error": "In our tests on 74 crystals, 83 quadrupole couplings of various elements lay typically 10% from the measured ones, and within 25% four times in five, though small ones can be far off."}, "notes": ["The gradients are for atoms at rest. Vzz is the tensor's principal value of largest size. A coupling is the size of eQVzz/h, for the isotope's tabulated quadrupole moment Q (Stone, IAEA, INDC(NDS)-0833, 2021).", "Spin–orbit coupling is left out, which can move the gradients at and beside Sn. In our tests it moved some heavy elements' by next to nothing, and Bi's in Bi₂Se₃ by over half."], "caution": "The crystal's structure or ground state is in some doubt; see the notes after the results.", "structure": {"origin_choice": 2, "cell": {"a": 9.484, "c": 7.001}, "sites": [["Ba", "8g", 0.25, 0.0196, 0.571], ["Sn", "2a", 0.75, 0.25, 0.75], ["As", "8g", 0.25, 0.5197, 0.041]], "relaxed_in": "r²SCAN+rVV10", "starting_structure": "a calculated one from the Alexandria database"}, "values": {"sites": {"Ba": {"Vzz_1e21_V_per_m2": -5.47, "asymmetry": 0.51, "isotope": "137Ba", "quadrupole_coupling_size_MHz": 31.2, "highest_NQR_line_MHz": 16.3}, "Sn": {"Vzz_1e21_V_per_m2": 0.101, "asymmetry": 0.0}, "As": {"Vzz_1e21_V_per_m2": 21.9, "asymmetry": 0.27, "Vzz_axis": "towards a neighbouring Sn", "isotope": "75As", "quadrupole_coupling_size_MHz": 165, "highest_NQR_line_MHz": 83.5}}}, "ground_state": {"method": "r²SCAN+rVV10", "program": "dft", "energy_above_hull_meV_per_atom": 24, "magnetic_order": "none"}, "notes_on_the_results": {"notes": ["By Löwdin's projections, As's p orbital along the axis of Vzz holds 1.07 electrons, and the two across it 1.45 each on average. These counts move charge from anions to cations, so they compare only between sites with like neighbours, and to about 0.03 electron. In our tests such counts followed large changes of a gradient, but not always those of about 10%.", "The remaining notes are on the crystal's structure and ground state.", "The crystal lies 24 meV per atom above another structure of this formula, one built by analogy with a form of Ba₄GeAs₄, in space group P-43n.", "In r²SCAN+rVV10, a gap as narrow as this crystal's is often half the real one, or less."]}, "run_times": {"this_property": ["r²SCAN+rVV10 single point with electric field gradients (18 atoms, 72 k-points): 39 s on 4 vCPUs (AMD EPYC).", "r²SCAN+rVV10 single point (18 atoms, 72 k-points): 54 s on 4 vCPUs (AMD EPYC).", "Together these used 6.2 vCPU-minutes."]}}